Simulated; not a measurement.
{"formula": "Tl4GeS4", "space_group": "Cc", "property": "Pockels effect", "method": {"name": "r²SCAN perturbation theory for χ⁽²⁾, the Raman tensors and the Born charges, and r²SCAN+rVV10 finite displacements for the vibrations at Γ, in a clamped cell at 0 K and at low optical frequency", "program": "The DFT code, with our own scripts for combining those by Veithen, Gonze and Ghosez's formula", "known_error": "In our tests on ten bulk crystals with gaps over 1.5 eV in r²SCAN, a main entry was typically 16% from the measured one and 0.6 to 1.3 times it, but three or four times off against films of AlN and GaN, and other entries were rougher."}, "notes": ["r is in Voigt's notation, with x along a, y along b and z normal to both. Symmetry gives the entries that aren't listed, and all change sign in the inverted crystal.", "Each largest value is over all polarisations of the light and directions of the field. The field's sense, which isn't given, is the one that makes r positive, and its parts' signs follow that.", "A field E changes the refractive index n by −n³rE/2.", "A direction in square brackets is a lattice vector's.", "The electrons' and the ions' parts are given for the six largest entries only.", "The tests that give the known error had no compound of Tl.", "The values leave out spin–orbit coupling.", "The remaining notes are on the crystal's structure and ground state.", "The gap in r²SCAN+rVV10 is typically 20 to 30% too narrow, by our tests.", "With spin–orbit coupling a gap in r²SCAN+rVV10 is usually too narrow, so it needn't be nearer the real one than the gap without."], "values": {"largest_r_pm_per_V": 12.6, "largest_n3r_pm_per_V": 268, "largest_n3r_over_the_permittivity_along_the_field_pm_per_V": 7.97, "of_the_largest_r": {"light_polarised": "at θ = 75° from z and φ = 0° from x", "field": "at θ = 83° from z and φ = 0° from x", "electrons_part_pm_per_V": 1.42, "ions_part_pm_per_V": 11.2, "clamped_permittivity_along_the_field": 35.7, "vibrations_that_give_most": [{"frequency_cm-1": 18, "part_pm_per_V": 5.64, "kinetic_energy": "86% on Tl and 11% on S"}, {"frequency_cm-1": 75, "part_pm_per_V": 2.38, "kinetic_energy": "43% on Tl, 42% on S and 15% on Ge"}]}, "of_the_largest_n3r_over_the_permittivity": {"light_polarised": "at θ = 78° from z and φ = 0° from x", "field": "along [101]", "refractive_index": 2.77, "r_pm_per_V": 11.0, "electrons_part_pm_per_V": 1.14, "ions_part_pm_per_V": 9.87, "clamped_permittivity_along_the_field": 29.4, "vibrations_that_give_most": [{"frequency_cm-1": 18, "part_pm_per_V": 4.4, "kinetic_energy": "86% on Tl and 11% on S"}, {"frequency_cm-1": 75, "part_pm_per_V": 3.43, "kinetic_energy": "43% on Tl, 42% on S and 15% on Ge"}]}, "r_pm_per_V": {"r11": -11.7, "r42": -3.52, "r31": -3.18, "r51": -2.73, "r33": 2.41, "r13": -2.17, "r53": 0.73, "r62": 0.59, "r23": 0.44, "r21": 0.41}, "electrons_parts_pm_per_V": {"r11": -1.68, "r42": -0.45, "r31": -0.32, "r51": 0.27, "r33": 0.71, "r13": 0.23}, "ions_parts_pm_per_V": {"r11": -10.0, "r42": -3.07, "r31": -2.86, "r51": -3.0, "r33": 1.7, "r13": -2.4}, "refractive_indices_for_light_polarised": {"at θ = 30° from z and φ = 180° from x": 2.702, "at θ = 60° from z and φ = 0° from x": 2.778, "along b": 2.835}}, "structure": {"cell": {"a": 12.585, "b": 11.177, "c": 7.548, "beta": 112.21}, "sites": [["Tl", "4a", 0, 0.007, 0], ["Tl", "4a", 0.0919, 0.2939, 0.9849], ["Tl", "4a", 0.1627, 0.3714, 0.5048], ["Tl", "4a", 0.2978, 0.1136, 0.4102], ["Ge", "4a", 0.3719, 0.2121, 0.9559], ["S", "4a", 0.2009, 0.1444, 0.7662], ["S", "4a", 0.3459, 0.3602, 0.1311], ["S", "4a", 0.4582, 0.2812, 0.7704], ["S", "4a", 0.4701, 0.0606, 0.1367]], "relaxed_in": "r²SCAN+rVV10", "starting_structure": "a measured one from the Crystallography Open Database"}, "ground_state": {"method": "r²SCAN+rVV10", "program": "dft", "energy_above_hull_meV_per_atom": 0, "magnetic_order": "none"}, "notes_on_the_results": {"notes": ["The electrons' response keeps r²SCAN's own gap, which is about 2.1 eV on its k-mesh, though a mesh can miss the band edges. The cell is clamped, as above its acoustic resonances, so the part that a piezoelectric strain adds is left out.", "An assumed error of 0.06 eV/Å² in the force constants could change the largest r by about 2.64 pm/V.", "The product n³r is largest for about the same light and field as r.", "An assumed error of 0.06 eV/Å² in the force constants could change the r in the largest n³r over the permittivity by about 2.14 pm/V."]}, "run_times": {"this_property": ["r²SCAN DFPT Raman tensors and χ⁽²⁾ with their ground state (18 atoms, 3×3×3 k-mesh, 4×4×4 k-mesh for the density and further k-points of its own for the field's response): 12 min on 16 vCPUs (Intel Xeon).", "r²SCAN+rVV10 finite-difference Γ-point phonons with their ground state (18 atoms, 36 k-points): 7.0 min on 16 vCPUs (Intel Xeon).", "r²SCAN DFPT permittivity and Born charges with their ground state (18 atoms, 36 k-points, further k-points of its own for the field's response): 29 s on 16 vCPUs (AMD EPYC).", "Together these used 5.2 vCPU-hours."]}}